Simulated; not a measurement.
{"formula": "Dy2O3", "space_group": "Ia-3", "property": "point defect", "of": {"defect": "B on Dy's site", "site": ["Dy", "8a", 0, 0, 0]}, "method": {"name": "r²SCAN supercell at one k-point, searched from several starting structures in PBEsol, corrected for its size, and set against HSE06's band edges, with the energies of the states that are stable or nearly so from a larger supercell of 160 atoms", "program": "VASP 6.6.1, with our DFT code for the band edges and the permittivity, and pydefect 0.10.1 for the correction", "known_error": "This sort of defect wasn't checked systematically, but donors' levels deeper than 0.1 eV were 0.4 eV from measured ones on average, and anion vacancies' 0.6 eV, and localised holes were up to 0.8 eV too deep; formation energies were 0.5 eV off for Schottky and Frenkel pairs, nearly all in halides, and a like calculation of neutral oxygen vacancies was 0.8 eV off; those tests had no larger supercell."}, "notes": ["Aligned by the mean electrostatic potential, HSE06's valence-band top lies 0.71 eV below r²SCAN's, and its conduction-band bottom 0.25 eV above r²SCAN's, whose gap is 4.52 eV with the supercell's settings. The 4f electrons of Dy are held in the core, so any band edge, level or trapping that they would bring is left out. Unless it is said below, a deep level stays put while those edges move, so its depth changes by that edge's shift.", "O₂ is taken as no richer than at 1000 K and 1 bar, and all else is at 0 K.", "The remaining notes are on the crystal's structure and ground state.", "Dy is calculated as trivalent, with its 4f electrons held in the core, so their moment and levels are left out. Its PAW file is pslibrary's, regenerated with an added f projector that was set by agreement with VASP.", "The gap in r²SCAN is usually too narrow, but the 4f levels that are left out, above all Pr's and Tb's, can really lie inside a wide gap, and make the real one narrower still."], "caution": "Some of these results are doubtful; see the notes after them.", "values": {"host_band_gap_eV": 5.48, "stable_charges": [4, 1, 0, -1], "transition_levels": [{"charges": "+4/+1", "above_valence_band_eV": null, "below_conduction_band_eV": null}, {"charges": "+1/0", "above_valence_band_eV": 1.33, "below_conduction_band_eV": 4.16, "kind": "hole localised at the defect"}, {"charges": "0/-1", "above_valence_band_eV": 5.04, "below_conduction_band_eV": 0.45}], "formation_energy_with_fermi_level_at_valence_band_top_eV": {"+4": 0.34, "+3": 0.94, "+2": 1.74, "+1": 1.81, "0": 3.13, "-1": 8.17, "-2": 13.77}, "formation_energy_with_fermi_level_in_mid_gap_eV": 3.13, "growth_for_these_energies": {"favours_the_defect": "most", "chemical_potentials_from_elements_at_0_K_eV": {"B": -5.59, "Dy": -8.13}, "in_equilibrium_with": ["solid DyBO₃ (structure by analogy)"]}, "unpaired_electrons_outside_4f_shells": {"+4": 0, "+1": 1, "0": 0, "-1": 1}, "capture_of_a_carrier": {"charge_before": 1, "captures": "electron", "zero_phonon_line_eV": 4.16, "relaxation_energy_eV": 1.1, "mean_phonon_energy_meV": 45, "huang_rhys_factor": 24.4, "classical_barrier_to_nonradiative_capture_eV": 2.13, "emission_peak_if_radiative_eV": 3.06, "emission_width_at_300_K_eV": 0.63}}, "structure": {"cell": {"a": 10.598}, "sites": [["Dy", "8a", 0, 0, 0], ["Dy", "24d", 0.2825, 0, 0.25], ["O", "48e", 0.0986, 0.141, 0.6295]], "relaxed_in": "r²SCAN", "starting_structure": "a calculated one from the Materials Project"}, "ground_state": {"method": "r²SCAN", "program": "our DFT code", "energy_above_hull_meV_per_atom": 0, "magnetic_order_without_4f_moments": "none"}, "notes_on_the_results": {"notes": ["Charges from +4 to −2 were calculated, in a supercell of 80 atoms whose images lie 10.6 Å apart. There, at one mean-value k-point, away from Γ, VASP relaxed 83 defect structures with PBEsol, and then, with r²SCAN, the best at each charge that the defect held. A relaxation stops, often at its first step in the second functional, once it is predicted to gain under 4 meV more in the first or 8 meV in the second, and that gain is counted. One that runs out of steps may have up to 50 meV left. The size correction (after Kumagai and Oba) uses a static permittivity of 12.8. Each of two sites of Dy had its own search through the charges. The numbers here are for the site Dy1, on which the defect costs least in r²SCAN, to within 0.1 eV, in mid-gap.", "With r²SCAN, VASP also relaxed the states that are stable or nearly so in a larger supercell, of 160 atoms whose images lie 15.0 Å apart, and corrected them likewise. That changed their energies by +0.03 eV at +4, +0.04 eV at +3, −0.05 eV at +2, 0.00 eV at +1 with the hole trapped, +0.05 eV at 0, +0.07 eV at −1 and +0.04 eV at −2. The results include those changes, while the structures, the relaxation that follows a capture and any other state's energy are the first cell's. Counting from the valence-band top, the first cell alone gave (+4/+1) unsettled at 0.50 eV; (+1/0) at 1.28 eV; (0/−1) at 5.02 eV.", "The level (+4/+1) isn't settled, since if the localised hole comes out too deep, it comes out too near the valence band. The crossing (+4/0) doesn't depend on that, and lies 0.70 eV above the valence-band top. At the level (+1/0) the hole is localised on a single O (one with 3 Dy neighbours). Its energy is taken from the orbital that it empties, in the distorted cell with that orbital filled, since r²SCAN would spread it out, and moves with the valence-band top from r²SCAN to HSE06.", "At a charge of 0, it has 3 O at 1.40 to 1.43 Å, where Dy had 6 O at 2.28 Å (of which 3 O are now 3.39 to 3.58 Å away), and lies 1.2 Å off the site. At a charge of −1, with one unpaired electron and 61% of the atoms' spin on three Dy, it has 3 O at 1.39 to 1.43 Å, where Dy had 6 O at 2.28 Å (of which 3 O are now 3.33 to 3.60 Å away), and lies 1.2 Å off the site. At a charge of +4, it has 4 O at 1.41 to 2.29 Å, where Dy had 6 O at 2.28 Å (of which 2 O are now 3.02 Å away), and lies 1.1 Å off the site, and one O atom has moved 2.0 Å off its site, and two O have formed a bond of 1.46 Å. At a charge of +1 the defect has the localised hole. 74% of its orbital is on one O. The O's 3 bonds to Dy, of 2.13 to 2.24 Å, lengthen by 0.14 Å.", "At a charge of −2 it or the atoms near it can rearrange, but the best such structure that was found misses being stable by 0.11 eV where it comes nearest: it has 3 O at 1.40 Å, where Dy had 6 O at 2.28 Å (of which 3 O are now 3.32 to 3.46 Å away), and lies 1.2 Å off the site.", "At a charge of +1 the defect can capture an electron from the conduction-band bottom, which frees 4.16 eV. The atoms then move, by 3.0 amu^½ Å in mass-weighted distance, and give 1.10 eV to phonons, so the emission peaks at 3.06 eV. Of that relaxation, 0.32 eV is the correction for the cell's size, mostly for the ions' polarisation beyond it. The motion and its forces are only those within the cell. By the forces that set off that motion, the phonons' mean energy is 45 meV, and so the Huang–Rhys factor is 24. That makes the band 0.52 eV wide at half its height in the cold, and 0.63 eV at 300 K. The two states' parabolas cross 2.1 eV up, which is the classical barrier to capture without light. Any error in HSE06's gap passes into these energies. Stiff modes rule the phonons' mean energy, so the Huang–Rhys factor is a lower bound. In our tests in GaN, this method's emission peaks were 0.15 to 0.9 eV too low.", "The levels on the other site are only for information, and are from r²SCAN's energies in the first supercell, counted from HSE06's valence-band top. On Dy2 it costs 0.01 eV less in mid-gap, and has (+4/+3) at 0.67 eV; (+3/+1) unsettled at 0.67 eV; (+1/0) at 1.27 eV; (0/−1) at 4.67 eV; (−1/−2) at 4.90 eV.", "By this method a hole also traps itself in the perfect crystal, by 0.48 eV, so no more than the rest of its depth binds it to the defect.", "These numbers aren't settled, and are only for information. Counted from the valence-band top, the runs put the level (+4/+1) at 0.49 eV.", "The size correction reaches 1.7 eV in the first supercell, so the energy at a charge of +4 is less sure. An electron that might trap itself beside it wasn't sought. This B has no valence electron left to give once the defect's charge is 0, so at +4 the further holes are on the host's atoms. Only the nearest neighbours are listed, so longer bonds may be left out. An element's sites are numbered in the order in which the structure lists them. HSE06 often makes so wide a gap too narrow, by a few tenths of an eV or, in the widest, by over 2 eV, so levels may lie further from one edge or both than is given, and one just inside the true gap may be missed. The edges' error also passes into the formation energies of charged states, and of those with a shallow or localised carrier.", "This defect has no settled list of stable charges in HSE06 or DD-RSH-CAM, so the functionals aren't compared on those, or on whether it has donor or acceptor levels. Of the levels that can be compared, (+1/0) differs most: r²SCAN, HSE06 and DD-RSH-CAM put it 24%, 18% and 34% of the way up their gaps, and differ by 16% of the gap. Levels that aren't settled in r²SCAN, HSE06 or DD-RSH-CAM are left out of this comparison, and the functionals may differ more on those. These results aren't independent: each hybrid starts from r²SCAN's structures and spins and tries no other charge, and r²SCAN takes HSE06's band edges.", "The remaining notes are on the crystal's structure and ground state.", "Only estimates put some other structures of this formula higher, so one may still be lower. They rest partly on a stored DFT result in VASP's r²SCAN+rVV10, shifted by a fit to the scale of our DFT code's r²SCAN, and partly on a structure that a learned potential relaxed, and DFT didn't."]}, "run_times": {"this_property": ["Our DFT code, r²SCAN single point (40 atoms, 3×3×3 k-mesh): 10 s on 4 vCPUs (AMD EPYC).", "Our DFT code, HSE06 single point with band energies (40 atoms, 2×2×2 k-mesh, bands at 2 k-points): 2.6 min on 16 vCPUs (AMD EPYC).", "Our DFT code, r²SCAN single point with band energies (40 atoms, 32 k-points, bands at 4 k-points): 18 s on 4 vCPUs (AMD EPYC).", "Our DFT code, r²SCAN DFPT Γ-point phonons, permittivity and Born charges with their ground state (40 atoms, 3×3×3 k-mesh): 9.3 min on 16 vCPUs (AMD EPYC).", "pydefect, finite-size charge corrections, 111 runs: 2 to 5 s each on 4 vCPUs, summing to 4.6 min.", "Its runs, timed or not, include those on the perfect crystal, and any on an element, but not those behind its hull of competing phases."]}}